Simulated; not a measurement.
{"formula": "Hf2N", "space_group": "P-3m1", "property": "electric field gradients and quadrupole couplings", "method": {"name": "r²SCAN", "program": "dft", "known_error": "In our tests on 74 crystals, 83 quadrupole couplings of various elements lay typically 10% from the measured ones, and within 25% four times in five, though small ones can be far off."}, "notes": ["The gradients are for atoms at rest. Vzz is the tensor's principal value of largest size. A coupling is the size of eQVzz/h, for the isotope's tabulated quadrupole moment Q (Stone, IAEA, INDC(NDS)-0833, 2021).", "Spin–orbit coupling is left out, which can move the gradients at and beside Hf. In our tests it moved some heavy elements' by next to nothing, and Bi's in Bi₂Se₃ by over half."], "caution": "Some of these results are doubtful; see the notes after them.", "values": {"sites": {"Hf": {"Vzz_1e21_V_per_m2": -2.86, "asymmetry": 0.0, "isotope": "177Hf", "quadrupole_coupling_size_MHz": 233, "highest_NQR_line_MHz": 50.0}, "N": {"Vzz_1e21_V_per_m2": -0.37, "asymmetry": 0.0, "Vzz_axis": "along c", "isotope": "14N", "quadrupole_coupling_size_MHz": 0.181, "highest_NQR_line_MHz": 0.136}}}, "structure": {"cell": {"a": 3.224, "c": 5.165}, "sites": [["Hf", "2d", "1/3", "2/3", 0.2477], ["N", "1a", 0, 0, 0]], "relaxed_in": "r²SCAN", "starting_structure": "a calculated one from the Alexandria database"}, "ground_state": {"method": "r²SCAN", "program": "dft", "energy_above_hull_meV_per_atom": 0, "magnetic_order": "none"}, "notes_on_the_results": {"notes": ["By Löwdin's projections, N's p orbital along the axis of Vzz holds 1.40 electrons, and the two across it 1.40 each on average. These counts move charge from anions to cations, so they compare only between sites with like neighbours, and to about 0.03 electron. In our tests an imbalance of under 0.2 electron followed the gradient poorly.", "At Hf, a coarser mesh of k-points may change the gradient by up to a quarter, or by 0.04 × 10²¹ V/m² where it is small."]}, "run_times": {"this_property": ["r²SCAN single point with electric field gradients (3 atoms, 26,400 k-points): 18 s on 16 vCPUs (AMD EPYC).", "r²SCAN single point with electric field gradients (3 atoms, 10,000 k-points): 40 s on 4 vCPUs (Intel Xeon).", "r²SCAN single point (3 atoms, 5,616 k-points): 24 s on 4 vCPUs (AMD EPYC).", "Together these used 9.1 vCPU-minutes."]}}